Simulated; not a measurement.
{"formula": "SrPdZn2Sn", "space_group": "Imm2", "property": "electric field gradients and quadrupole couplings", "method": {"name": "r²SCAN", "program": "our DFT code", "known_error": "In our tests on 74 crystals, 83 quadrupole couplings of various elements lay typically 10% from the measured ones, and within 25% four times in five, though small ones can be far off."}, "notes": ["The gradients are for atoms at rest. Vzz is the tensor's principal value of largest size. A coupling is the size of eQVzz/h, for the isotope's tabulated quadrupole moment Q (Stone, IAEA, INDC(NDS)-0833, 2021). A site's number counts its element's sites in the structure's order.", "Spin–orbit coupling is left out, which can move the gradients at and beside Sn. In our tests it moved some heavy elements' by next to nothing, and Bi's in Bi₂Se₃ by over half.", "The gradient at Pd is what is left of large parts that cancel. In our repeats of gradients over 0.3 × 10²¹ V/m² that passed our other checks, our DFT code's and VASP's sizes differed by over a quarter at 3 of 36 sites of Pd and 12 of 55 of Pt."], "caution": "Some of these results are doubtful; see the notes after them.", "values": {"sites": {"Sr": {"Vzz_1e21_V_per_m2": 1.29, "asymmetry": 0.47, "isotope": "87Sr", "quadrupole_coupling_size_MHz": 9.53, "highest_NQR_line_MHz": 1.56}, "Pd": {"Vzz_1e21_V_per_m2": 6.77, "asymmetry": 0.47, "isotope": "105Pd", "quadrupole_coupling_size_MHz": 108, "highest_NQR_line_MHz": 31.1}, "Zn1": {"Vzz_1e21_V_per_m2": -0.98, "asymmetry": 0.76, "Vzz_axis": "along b", "isotope": "67Zn", "quadrupole_coupling_size_MHz": 2.9, "highest_NQR_line_MHz": 0.799}, "Zn2": {"Vzz_1e21_V_per_m2": 0.57, "asymmetry": 0.9, "Vzz_axis": "along c", "isotope": "67Zn", "quadrupole_coupling_size_MHz": 1.67, "highest_NQR_line_MHz": 0.449}, "Sn": {"Vzz_1e21_V_per_m2": 8.19, "asymmetry": 0.35}}}, "structure": {"cell": {"a": 4.594, "b": 4.653, "c": 10.28}, "sites": [["Sr", "2a", 0, 0, 0], ["Pd", "2b", 0, 0.5, 0.2496], ["Zn", "2a", 0, 0, 0.6399], ["Zn", "2b", 0, 0.5, 0.7403], ["Sn", "2a", 0, 0, 0.3752]], "relaxed_in": "r²SCAN", "starting_structure": "a calculated one from the Alexandria database"}, "ground_state": {"method": "r²SCAN", "program": "our DFT code", "energy_above_hull_meV_per_atom": 134, "magnetic_order": "none"}, "notes_on_the_results": {"notes": ["At Zn2, a coarser mesh of k-points changes the gradient by 16%.", "At Sr, Pd and Sn, a coarser mesh of k-points may change the gradient by up to a quarter, or by 0.04 × 10²¹ V/m² where it is small.", "Where the asymmetry is near 1, Vzz's sign and axis say little."]}, "run_times": {"this_property": ["Our DFT code, r²SCAN single point with electric field gradients (5 atoms, 3,888 k-points): 40 s on 16 vCPUs (Intel Xeon).", "Our DFT code, r²SCAN single point with electric field gradients (5 atoms, 2,000 k-points): 2.1 min on 4 vCPUs (Intel Xeon).", "Together these used 19 vCPU-minutes."]}}